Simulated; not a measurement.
{"formula": "CdTe", "space_group": "F-43m", "property": "a dopant's or impurity's charge states, levels and formation energy", "of": {"defect": "P on Cd's site"}, "series": ["Guests on Cd's site in CdTe (F-43m)", "P on Cd's site in different crystals"], "results": {"r²SCAN+rVV10": {"method": {"name": "r²SCAN+rVV10 supercell at one k-point, searched from several starting structures in PBEsol, corrected for its size, and set against HSE06's band edges, with the energies of the states that are stable or nearly so from a larger supercell of 128 atoms at four k-points", "program": "VASP 6.6.1 for the supercells and the alignment of the band edges, and our DFT code for the host's permittivities, gap in HSE06 and competing phases, with our own scripts for the search, the relaxations and the size correction", "known_error": "As it's run here, against 16 measured levels of s and p elements on a site (12 in Si or Ge), this method was 0.09 eV off on average, or 7% of the gap (34% at worst), where guessing mid-gap is 31% off. That passed our mark. It gave no value for 2 more. The tests of the method as it's run here weren't blind: the calculation, and our rules for which values count, were refined after results on those cases had been seen, though nothing was fitted to them. Formation energies were checked only for 8 interstitial 3d metals in Si, and were 0.43 eV (16%) from measured ones on average, and mostly too low.", "formation_energies": "They are VASP's, all shifted by under 0.01 eV, which is our DFT code's difference from it on single points at a charge of +1, each with its own elements. That is because VASP's PAW files here are lighter."}, "values": {"host_band_gap_in_HSE06_eV": 1.57, "stable_charges": [1, 0], "further_charges_may_be_stable": true, "transition_levels": [{"charges": "+1/0", "rests_on": "the carrier's orbital in the distorted cell without it, which avoids self-interaction", "above_valence_band_eV": 1.02, "below_conduction_band_eV": 0.55, "kind": "electron localised at the defect"}], "formation_energy_with_fermi_level_at_valence_band_top_eV": {"+1": 1.09, "0": 2.12, "-1": 3.82}, "formation_energy_with_fermi_level_in_mid_gap_eV": 1.88, "growth_for_these_energies": {"favours_the_defect": "most", "chemical_potentials_from_elements_at_0_K_eV": {"P": 0.0, "Cd": -1.03}, "in_equilibrium_with": ["elemental P", "elemental Te"]}, "unpaired_electrons": {"+1": 0, "0": 1}, "capture_of_a_carrier": {"charge_before": 0, "captures": "hole", "zero_phonon_line_eV": 1.02, "relaxation_energy_eV": 0.66, "mean_phonon_energy_meV": 15, "huang_rhys_factor": 43.8, "classical_barrier_to_nonradiative_capture_eV": 0.05, "emission_peak_if_radiative_eV": null, "emission_width_at_300_K_eV": null}}, "bader_charges": {"method": "Bader's partition of r²SCAN+rVV10's density in our DFT code, on VASP's structures and spins, in units of e. They are usually much smaller than formal charges.", "by_the_cell's_charge": {"+1": {"guest": 0.09, "atom_that_it_replaces": 0.61, "nearest_neighbours": [{"element": "Te", "count": 4, "mean_charge": -0.39, "in_the_perfect_crystal": -0.61}]}}}, "second_code": {"method": "Our DFT code repeated the stable states in r²SCAN+rVV10 as single points on VASP's structures and spins, with its own PAW files and its own energies of the elements. It then searched each for a lower electronic state, with the spin free and the atoms held. The structures, the band edges, any change in a larger supercell and any hydrogen-like estimate are taken from the first calculation, so those aren't checked. For a localised carrier only the closed shell at its structure was repeated, since its energy is taken from that.", "levels_above_valence_band": {"(+1/0)": {"VASP_eV": 1.02, "dft_eV": 1.03, "difference_as_percent_of_the_gap": 0.1}}, "formation_energy_from_the_elements_in_mid_gap": {"VASP_eV": 2.91, "dft_eV": 2.91, "difference_as_percent": -0.1}, "search_by_charge": {"+1": "It found no state more than 0.05 eV lower."}}}, "HSE06": {"method": {"name": "HSE06 supercell at one k-point, with the atoms relaxed from where r²SCAN+rVV10 left them after a search in PBEsol, and corrected for its size, with r²SCAN+rVV10's changes of energy in a larger supercell of 128 atoms at four k-points", "program": "Our DFT code, after the semilocal runs in VASP 6.6.1, with our own scripts for the search, the relaxations and the size correction", "known_error": "As it's run here, against 18 measured levels of s and p elements on a site (13 in Si or Ge), this method was 0.08 eV off on average, or 9% of the gap (36% at worst), and mostly too high, where guessing mid-gap is 32% off. That passed our mark. The tests of the method as it's run here weren't blind: the calculation, and our rules for which values count, were refined after results on those cases had been seen, though nothing was fitted to them."}, "values": {"host_band_gap_eV": 1.57, "stable_charges": [1, 0], "further_charges_may_be_stable": true, "transition_levels": [{"charges": "+1/0", "above_valence_band_eV": 1.16, "below_conduction_band_eV": 0.42}], "capture_of_a_carrier": {"charge_before": 0, "captures": "hole", "zero_phonon_line_eV": 1.16, "relaxation_energy_eV": 0.81, "mean_phonon_energy_meV": 16, "huang_rhys_factor": 51.6, "classical_barrier_to_nonradiative_capture_eV": 0.04, "emission_peak_if_radiative_eV": null, "emission_width_at_300_K_eV": null}}}, "DD-RSH-CAM": {"method": {"name": "DD-RSH-CAM supercell at one k-point, with the atoms relaxed from where r²SCAN+rVV10 left them after a search in PBEsol, and corrected for its size, with r²SCAN+rVV10's changes of energy in a larger supercell of 128 atoms at four k-points", "program": "Our DFT code, after the semilocal runs in VASP 6.6.1, with our own scripts for the search, the relaxations and the size correction", "known_error": "As it's run here, against 16 measured levels of s and p elements on a site (13 in Si or Ge), this method was 0.10 eV off on average, or 10% of the gap (42% at worst), and mostly too high, where guessing mid-gap is 31% off. That passed our mark. It gave no value for 2 more. The tests of the method as it's run here weren't blind: the calculation, and our rules for which values count, were refined after results on those cases had been seen, though nothing was fitted to them."}, "values": {"host_band_gap_eV": 1.96, "stable_charges": [1, 0, -1], "further_charges_may_be_stable": true, "transition_levels": [{"charges": "+1/0", "above_valence_band_eV": 1.34, "below_conduction_band_eV": 0.63}, {"charges": "0/-1", "above_valence_band_eV": 1.79, "below_conduction_band_eV": 0.17}], "capture_of_a_carrier": {"charge_before": 0, "captures": "hole", "zero_phonon_line_eV": 1.34, "relaxation_energy_eV": 0.86, "mean_phonon_energy_meV": 16, "huang_rhys_factor": 54.5, "classical_barrier_to_nonradiative_capture_eV": 0.07, "emission_peak_if_radiative_eV": null, "emission_width_at_300_K_eV": null}}}}, "agreement": "The functionals r²SCAN+rVV10, HSE06 and DD-RSH-CAM agree that this defect can turn positive (a donor level), but not on whether it can also turn negative (an acceptor level): in r²SCAN+rVV10 and HSE06 it is stable at a charge of +1 and 0; in DD-RSH-CAM at +1, 0 and −1. A level counts here however deep it is, and needn't dope the crystal. Further charges may be stable in each. The one level that can be compared is (+1/0): r²SCAN+rVV10, HSE06 and DD-RSH-CAM put it 65%, 74% and 68% of the way up their gaps, and differ by 9% of the gap. These results aren't independent: the hybrids start from r²SCAN+rVV10's structures and spins, or from each other's, and try no other charge, and r²SCAN+rVV10 takes HSE06's band edges.", "formation_energy_from_the_elements_in_mid_gap": {"about": "The guest comes from its element at 0 K, and any atom that it replaces returns to its own, so no compound limits their chemical potentials. The Fermi level is in the middle of HSE06's gap, and each method has its own lowest charge there. The elements have r²SCAN's structures and magnetic orders in each method, but for weak moments and moves worth under 0.05 eV, and any change that r²SCAN found in a larger supercell is added in each. Unless it's noted otherwise, the r²SCAN and rev-vdW-DF2 values are VASP's, shifted by our DFT code's difference from it on single points in r²SCAN. The HSE06 value comes from the same code and supercells as its levels, with no dispersion forces. The rev-vdW-DF2 value comes from single points in VASP on r²SCAN's structures and spins, at each charge within 0.5 eV of the lowest in r²SCAN. HSE06's and rev-vdW-DF2's formation energies haven't been checked against measurements.", "r²SCAN+rVV10": {"program": "VASP, shifted towards our DFT code", "charge": 1, "energy_eV": 2.91}, "HSE06": {"program": "our DFT code", "charge": 1, "energy_eV": 3.08, "by_charge_with_fermi_level_at_valence_band_top_eV": {"+1": 2.29, "0": 3.44}}, "rev-vdW-DF2": {"program": "VASP, shifted towards our DFT code", "charge": 1, "energy_eV": 2.4}, "agreement": {"on_the_sign": "they agree", "spread_eV": 0.68, "spread_as_percent_of_the_mean_size": 24}}, "explaining_quantities": {"about": "These are for the first supercell, and the charges that came out stable, except those whose energy is only an estimate. Each functional relaxes from the last one's structure, and stops once it's predicted to gain under 8 meV more (16 in r²SCAN, after its first step), so distances may be a few hundredths of an Å off its own minimum, or still the last one's. One k-point can split bonds that should be equal, by as much as 6% for a soft centre in a narrow gap, and so a splitting of that size doesn't show a real distortion. A guest's move off its site may be false too. Orbitals are Kohn–Sham ones at the supercell's one k-point, which misses the band edges, and count from that functional's own valence-band top with no correction for the cell's charge, so they aren't transition levels. The nearest atoms needn't all be bonded.", "host_band_edges_on_r²SCAN+rVV10's_structure_with_the_mean_potentials_aligned": {"r²SCAN+rVV10": {"valence_band_top_eV": 0.0, "conduction_band_bottom_eV": 1.17}, "HSE06": {"valence_band_top_eV": -0.25, "conduction_band_bottom_eV": 1.32}}, "host_static_permittivity_in_r²SCAN_principal_values": [10.4, 10.4, 10.4], "r²SCAN+rVV10": {"moments_and_shares": "within VASP's atomic spheres", "nearest_atoms_of_the_replaced_atom_Å": {"Te": [2.81, 2.82, 2.83, 2.83]}, "by_charge": {"+1": {"no_atom_moved_in_this_functional": true, "nearest_atoms_Å": {"Te": [2.63, 2.66, 2.83, 2.83]}, "guest_off_its_site_Å": 0.12, "largest_move_of_a_host_atom_Å": 0.29, "the_cell's_moment_μB": 0, "highest_filled_orbital": {"eV": -0.08, "percent_on_the_guest": 14}, "lowest_empty_orbital": {"eV": 1.57, "percent_on_the_guest": 36}}, "0": {"nearest_atoms_Å": {"Te": [2.64, 2.75, 2.76, 3.17]}, "guest_off_its_site_Å": 0.71, "largest_move_of_a_host_atom_Å": 0.35, "percent_of_the_trapped_carrier_on_the_guest": 43}}}, "HSE06": {"moments_and_shares": "Hirshfeld's and Voronoi's, in our DFT code", "nearest_atoms_of_the_replaced_atom_Å": {"Te": [2.81, 2.82, 2.83, 2.83]}, "by_charge": {"+1": {"nearest_atoms_Å": {"Te": [2.61, 2.63, 2.81, 2.81]}, "guest_off_its_site_Å": 0.12, "largest_move_of_a_host_atom_Å": 0.31, "the_cell's_moment_μB": 0, "highest_filled_orbital": {"eV": 0.04, "percent_on_the_guest": 12}, "lowest_empty_orbital": {"eV": 2.06, "percent_on_the_guest": 33}}, "0": {"no_atom_moved_in_this_functional": true, "nearest_atoms_Å": {"Te": [2.64, 2.73, 2.75, 3.19]}, "guest_off_its_site_Å": 0.73, "largest_move_of_a_host_atom_Å": 0.34, "the_cell's_moment_μB": 1, "moment_on_the_guest_μB": 0.59, "highest_filled_orbital": {"eV": 0.37, "percent_on_the_guest": 37}, "lowest_empty_orbital": {"eV": 1.89, "percent_on_the_guest": 51}}}}, "DD-RSH-CAM": {"moments_and_shares": "Hirshfeld's and Voronoi's, in our DFT code", "nearest_atoms_of_the_replaced_atom_Å": {"Te": [2.81, 2.82, 2.83, 2.83]}, "by_charge": {"+1": {"nearest_atoms_Å": {"Te": [2.59, 2.62, 2.79, 2.79]}, "guest_off_its_site_Å": 0.13, "largest_move_of_a_host_atom_Å": 0.32, "the_cell's_moment_μB": 0, "highest_filled_orbital": {"eV": 0.08, "percent_on_the_guest": 12}, "lowest_empty_orbital": {"eV": 2.39, "percent_on_the_guest": 32}}, "0": {"nearest_atoms_Å": {"Te": [2.62, 2.72, 2.74, 3.19]}, "guest_off_its_site_Å": 0.74, "largest_move_of_a_host_atom_Å": 0.36, "the_cell's_moment_μB": 1, "moment_on_the_guest_μB": 0.6, "highest_filled_orbital": {"eV": 0.37, "percent_on_the_guest": 36}, "lowest_empty_orbital": {"eV": 2.2, "percent_on_the_guest": 51}}, "-1": {"nearest_atoms_Å": {"Te": [2.59, 2.71, 2.74, 3.5]}, "guest_off_its_site_Å": 1.1, "largest_move_of_a_host_atom_Å": 0.4, "the_cell's_moment_μB": 0, "highest_filled_orbital": {"eV": 1.21, "percent_on_the_guest": 54}, "lowest_empty_orbital": {"eV": 2.9, "percent_on_the_guest": 14}}}}}, "structure": {"host": {"relaxed_in": "r²SCAN+rVV10", "relaxed_by": "our DFT code", "cell": {"a": 6.517}, "sites": [["Cd", "4a", 0, 0, 0], ["Te", "4c", 0.25, 0.25, 0.25]], "starting_structure": "a measured one from the Crystallography Open Database"}, "defect_in_r²SCAN+rVV10": {"supercell_vectors_Å": [[9.775, 0.0, -9.775], [0.0, 9.775, -9.775], [9.775, 9.775, 0.0]], "the_16_nearest_atoms_from_the_guest_by_charge_Å": {"+1": [["Te", 1.48, 1.61, 1.47], ["Te", -1.46, 1.67, -1.46], ["Te", -1.67, -1.46, 1.75], ["Te", 1.76, -1.47, -1.67], ["Cd", 0.08, -3.14, -3.24], ["Cd", -3.24, -3.14, 0.07], ["Cd", -3.19, 0.08, -3.19], ["Cd", 0.0, -3.16, 3.32], ["Cd", 3.32, -3.16, 0.0], ["Cd", 3.24, 0.05, 3.24], ["Cd", 0.11, 3.37, -3.24], ["Cd", -3.25, 3.38, 0.12], ["Cd", -0.06, 3.35, 3.27], ["Cd", 3.28, 3.36, -0.08], ["Cd", -3.31, 0.17, 3.36], ["Cd", 3.37, 0.16, -3.31]], "0": [["Te", -1.19, 2.04, -1.19], ["Te", -1.39, -1.11, 2.09], ["Te", 2.11, -1.11, -1.39], ["Te", 1.78, 1.93, 1.77], ["Cd", 0.43, -2.76, -2.93], ["Cd", -2.93, -2.77, 0.41], ["Cd", -2.87, 0.49, -2.88], ["Cd", 0.32, -2.76, 3.65], ["Cd", 3.66, -2.76, 0.32], ["Te", -1.24, -4.32, -1.25], ["Cd", 0.44, 3.74, -2.88], ["Cd", -2.88, 3.75, 0.43], ["Cd", -2.97, 0.57, 3.72], ["Cd", 3.74, 0.56, -2.97], ["Te", -4.52, -1.14, -1.26], ["Te", -1.25, -1.14, -4.52]]}}}, "notes": {"on all the methods": ["Charges from +3 to −1 were calculated, in a supercell of 54 atoms whose images lie 13.8 Å apart. There, at one mean-value k-point, away from Γ, VASP relaxed 51 defect structures with PBEsol, and then, with r²SCAN+rVV10, the best at each charge that the defect held. A relaxation stops, often at its first step in the second functional, once it is predicted to gain under 4 meV more in the first or 8 meV in the second (16 after its first step), and that gain is counted. One that runs out of steps may have up to 50 meV left. The size correction (after Kumagai and Oba) uses a static permittivity of 10.4. Of the structures in PBEsol, 28 began from random distortions, at charges of +1, 0 and −1. Where PBEsol left other forms near the best there, the lowest few were relaxed in r²SCAN+rVV10 too. Last, four in PBEsol began from the best structure of a nearby charge. That stage found no clearly lower state that is counted.", "Only the nearest neighbours are listed, so longer bonds may be left out.", "Every value leaves out spin–orbit coupling, which in r²SCAN+rVV10 narrows the host's gap by 0.26 eV (22%).", "The host was relaxed with its symmetry kept. On a coarser k-mesh that both codes took, VASP's gap with the supercell's PAW files differs from our DFT code's in HSE06 by −0.092 eV (−5.8%), and in DD-RSH-CAM by −0.060 eV (−3.1%). The conduction-band bottom is set by our DFT code's gap, so depths below it from VASP's cells would change by as much against VASP's own.", "DD-RSH-CAM's share of exact exchange comes from the electronic permittivity in r²SCAN, and wasn't made self-consistent. Fitted to the screening in the random-phase approximation on r²SCAN's bands, its inverse range is 1.14 Å⁻¹.", "The search can still miss a lower structure. In 91 settled defects of a random sample, twelve further random starting structures at each charge that they held lowered the least energy at some Fermi level by over 0.1 eV in 11, in r²SCAN's first supercell. The median of those falls was 0.4 eV (17% of the gap), and the largest 1.9 eV. Counting unstable charges too, 27 of 424 states fell by over 0.1 eV. This record's values include no such further random structures.", "To scale any error here, 0.1 eV is 6.3% of this crystal's gap in HSE06. The tests and other runs of ours that the methods' notes cite mostly used earlier builds of the programs."], "on r²SCAN+rVV10": ["Aligned by the mean electrostatic potential, HSE06's valence-band top lies 0.25 eV below r²SCAN+rVV10's, and its conduction-band bottom 0.15 eV above r²SCAN+rVV10's, whose gap is 1.17 eV with the supercell's settings. Unless it is said below, a deep level stays put while those edges move, so its depth changes by that edge's shift.", "With r²SCAN+rVV10, VASP also relaxed the states that are stable or nearly so in a larger supercell, of 128 atoms whose images lie 18.4 Å apart, and corrected them likewise. That changed their energies by +0.11 eV at +1, +0.18 eV at 0, +0.18 eV at 0 with the electron trapped and +0.20 eV at −1. In that cell they and the perfect crystal were last relaxed with four k-points in place of one, which by itself changed their energies by up to 0.05 eV, except that a state with a trapped or a widely spread carrier kept one, and takes that change from a state without it. The results include those changes, while the structures and the relaxation that follows a capture are the first cell's. Any other charge takes the change of the nearest one that was repeated without a trapped carrier. Counting from the valence-band top, the first cell alone gave (+1/0) at 0.95 eV. A still larger cell might move the formation energy by up to as much again, either way.", "At the level (+1/0) the electron is localised on and around one P (one with 4 Te neighbours). Its energy is taken from the orbital that it fills, in the distorted cell with that orbital empty, since r²SCAN would spread it out, and moves with the conduction-band bottom from r²SCAN to HSE06. It isn't known whether the defect can turn negative, since no starting structure put a second electron into the first one's distortion.", "At a charge of +1, it has 4 Te at 2.63 to 2.83 Å, where Cd had 4 Te at 2.82 Å. At a charge of 0 the defect has the localised electron. 43% of its orbital is on one P, with 26% on one Te nearby. The P's 4 bonds to Te, of 2.63 to 2.83 Å, change by between −0.08 and +0.54 Å. The P moves 0.55 Å relative to those neighbours. A bond breaks between one P and one Te, which part from 2.63 to 3.17 Å.", "At a charge of −1 it or the atoms near it can rearrange, but the best such structure that was found misses being stable by 0.12 eV where it comes nearest: it has 3 Te at 2.62 to 2.75 Å, where Cd had 4 Te at 2.82 Å (of which 1 Te is now 3.53 Å away), and lies 1.1 Å off the site.", "At a charge of 0 the defect can capture a hole from the valence-band top, which frees 1.02 eV. The atoms then move, by 5.2 amu^½ Å in mass-weighted distance, and give 0.66 eV to phonons, so the emission peaks at 0.36 eV. Of that relaxation, 0.05 eV is the correction for the cell's size, mostly for the ions' polarisation beyond it. The motion and its forces are only those within the cell. By the forces that set off that motion, the phonons' mean energy is 15 meV, and so the Huang–Rhys factor is 44. That makes the band 0.24 eV wide at half its height in the cold, and 0.44 eV at 300 K. The two states' parabolas cross 0.05 eV up, which is the classical barrier to capture without light. Any error in HSE06's gap passes into these energies. Stiff modes rule the phonons' mean energy, so the Huang–Rhys factor is a lower bound. By these energies so much of what the capture frees goes to phonons that it would hardly give light, so its peak and width are only for information. In our tests of an earlier version of this method in GaN, emission peaks were 0.15 to 0.9 eV too low, or 4 to 26% of its gap. This capture's relaxation rests on one k-point in the first supercell, and has no usable check on more. ", "The chemical potentials rest on energies at 0 K in r²SCAN+rVV10, by our DFT code, of the elements, the host and any competing phases, each relaxed within its symmetry and searched for lower magnetic states in small cells. Those phases were picked from lists of known and predicted crystals by earlier calculations and learned potentials' estimates, so one may have been missed. Unmeasured cells that seem to be only the host with a little of the guest weren't counted."], "on HSE06": ["Our DFT code then relaxed the perfect cell and four of the defect's structures in HSE06, on the same lattice but without dispersion forces. The perfect cell's atoms hardly moved. The valence-band top is the perfect cell's highest level, moved by HSE06's step from its k-point to the true top, and the gap of 1.6 eV is HSE06's by our DFT code.", "At each structure's end our DFT code searched for a lower electronic state, with the net spin free. The atoms were held in that search, so it can miss a state that is lower only once they have moved. For the states that count it found none more than 0.03 eV lower.", "With r²SCAN+rVV10, VASP also relaxed the states that are stable or nearly so in a larger supercell, of 128 atoms whose images lie 18.4 Å apart, and corrected them likewise. That changed their energies by +0.11 eV at +1, +0.18 eV at 0 and +0.20 eV at −1. In that cell they and the perfect crystal were last relaxed with four k-points in place of one, which by itself changed their energies by up to 0.05 eV, except that a state with a trapped or a widely spread carrier kept one, and takes that change from a state without it. HSE06 wasn't run in that cell, and its energies at those charges are given the same changes. Any other charge takes the change of the nearest one that was repeated without a trapped carrier. Where its own electron is spread and not trapped, that state takes the change of the one without it.", "As the Fermi level rises through the gap, the defect's charge goes from +1 to 0. (+1/0) lies 1.16 eV above the valence-band top and 0.42 eV below the conduction-band bottom. No negative state was found to be stable in the gap (but no starting structure put a second electron into the first one's distortion).", "Counting from the valence-band top, the study from r²SCAN+rVV10's energies, in the same gap, has (+1/0) at 1.02 eV. That study's energy at a charge of 0 isn't plain r²SCAN's, whose self-interaction tends to spread a carrier. The trapped electron's energy is taken from its orbital, as calculated in the same structure without that carrier.", "At a charge of +1, it has 4 Te at 2.61 to 2.81 Å, where Cd had 4 Te at 2.82 Å. At a charge of 0, with one unpaired electron and 59% of the atoms' spin on one P, it has 4 Te at 2.64 to 3.19 Å, where Cd had 4 Te at 2.82 Å, and lies 0.7 Å off the site.", "The defect's own relaxation in HSE06 gained 0.01 eV at +1, 0.00 eV at 0 and 0.01 eV at −1. With self-interaction taken out, the study in r²SCAN traps an electron 0.55 eV from the conduction-band bottom, at a charge of 0. Methods can differ by half an eV or more on such a carrier, even on one structure.", "At a charge of 0 the defect can capture a hole from the valence-band top, which frees 1.16 eV. The atoms then move, by 5.8 amu^½ Å in mass-weighted distance, and give 0.81 eV to phonons, so the emission peaks at 0.34 eV. Of that relaxation, 0.05 eV is the correction for the cell's size, mostly for the ions' polarisation beyond it. The motion and its forces are only those within the cell. By the forces that set off that motion, the phonons' mean energy is 16 meV, and so the Huang–Rhys factor is 52. That makes the band 0.27 eV wide at half its height in the cold, and 0.49 eV at 300 K. The two states' parabolas cross 0.04 eV up, which is the classical barrier to capture without light. Any error in HSE06's gap passes into these energies. Stiff modes rule the phonons' mean energy, so the Huang–Rhys factor is a lower bound. By these energies so much of what the capture frees goes to phonons that it would hardly give light, so its peak and width are only for information. This hybrid's light, as it's calculated here, wasn't checked against measurement. This capture's relaxation rests on one k-point in the first supercell, and has no usable check on more. "], "on DD-RSH-CAM": ["Our DFT code then relaxed the perfect cell and four of the defect's structures in DD-RSH-CAM, on the same lattice but without dispersion forces. The perfect cell's atoms hardly moved. The valence-band top is the perfect cell's highest level, moved by DD-RSH-CAM's step from its k-point to the true top, and the gap of 2.0 eV is DD-RSH-CAM's by our DFT code. DD-RSH-CAM's share of exact exchange falls from 100% at short range to 13% at long range, which is the inverse of the crystal's electronic permittivity, and is half way between at 0.4 Å.", "At each structure's end our DFT code searched for a lower electronic state, with the net spin free. The atoms were held in that search, so it can miss a state that is lower only once they have moved. For the states that count it found none more than 0.03 eV lower.", "With r²SCAN+rVV10, VASP also relaxed the states that are stable or nearly so in a larger supercell, of 128 atoms whose images lie 18.4 Å apart, and corrected them likewise. That changed their energies by +0.11 eV at +1, +0.18 eV at 0 and +0.20 eV at −1. In that cell they and the perfect crystal were last relaxed with four k-points in place of one, which by itself changed their energies by up to 0.05 eV, except that a state with a trapped or a widely spread carrier kept one, and takes that change from a state without it. DD-RSH-CAM wasn't run in that cell, and its energies at those charges are given the same changes. Any other charge takes the change of the nearest one that was repeated without a trapped carrier. Where its own electron is spread and not trapped, that state takes the change of the one without it.", "As the Fermi level rises through the gap, the defect's charge goes from +1 to 0, then −1. (+1/0) lies 1.34 eV above the valence-band top and 0.63 eV below the conduction-band bottom. (0/−1) lies 1.79 eV above the valence-band top and 0.17 eV below the conduction-band bottom.", "Counting from the valence-band top, the study from r²SCAN+rVV10's energies, in HSE06's gap of 1.6 eV, has (+1/0) at 1.02 eV. That puts (+1/0) 0.55 eV below HSE06's conduction-band bottom. That study's energy at a charge of 0 isn't plain r²SCAN's, whose self-interaction tends to spread a carrier. The trapped electron's energy is taken from its orbital, as calculated in the same structure without that carrier.", "At a charge of +1, it has 4 Te at 2.59 to 2.79 Å, where Cd had 4 Te at 2.82 Å. At a charge of 0, with one unpaired electron and 59% of the atoms' spin on one P, it has 4 Te at 2.62 to 3.19 Å, where Cd had 4 Te at 2.82 Å, and lies 0.7 Å off the site. At a charge of −1, it has 3 Te at 2.59 to 2.74 Å, where Cd had 4 Te at 2.82 Å (of which 1 Te is now 3.50 Å away), and lies 1.1 Å off the site.", "The defect's own relaxation in DD-RSH-CAM gained 0.02 eV at +1, 0.01 eV at 0 and 0.01 eV at −1. With self-interaction taken out, the study in r²SCAN traps an electron 0.55 eV from the conduction-band bottom, at a charge of 0. Methods can differ by half an eV or more on such a carrier, even on one structure.", "At a charge of 0 the defect can capture a hole from the valence-band top, which frees 1.34 eV. The atoms then move, by 5.9 amu^½ Å in mass-weighted distance, and give 0.86 eV to phonons, so the emission peaks at 0.48 eV. Of that relaxation, 0.05 eV is the correction for the cell's size, mostly for the ions' polarisation beyond it. The motion and its forces are only those within the cell. By the forces that set off that motion, the phonons' mean energy is 16 meV, and so the Huang–Rhys factor is 54. That makes the band 0.27 eV wide at half its height in the cold, and 0.50 eV at 300 K. The two states' parabolas cross 0.07 eV up, which is the classical barrier to capture without light. Any error in DD-RSH-CAM's gap passes into these energies. Stiff modes rule the phonons' mean energy, so the Huang–Rhys factor is a lower bound. By these energies so much of what the capture frees goes to phonons that it would hardly give light, so its peak and width are only for information. This hybrid's light, as it's calculated here, wasn't checked against measurement. This capture's relaxation rests on one k-point in the first supercell, and has no usable check on more. ", "No starting structure put a second electron into the first one's distortion, so a state with two may lie lower than any here, which would deepen its level or add one."]}, "run_times": ["HSE06 single point, with a search for lower states, in our DFT code, 2 runs (54 atoms): 442 to 515 s each on 8 vCPUs (AMD EPYC, Intel Xeon).", "HSE06 relaxation, with a search for lower states, in our DFT code, 5 runs (54 atoms): 151 to 564 s each on 8 vCPUs (AMD EPYC, Intel Xeon).", "HSE06 band edges of the host in our DFT code (2 atoms): 4 s on 16 vCPUs (AMD EPYC).", "DD-RSH-CAM single point, with a search for lower states, in our DFT code, 2 runs (54 atoms): 214 to 529 s each on 8 vCPUs (AMD EPYC).", "DD-RSH-CAM relaxation, with a search for lower states, in our DFT code, 5 runs (54 atoms): 184 to 1,067 s each on 8 vCPUs (AMD EPYC, Intel Xeon).", "DD-RSH-CAM band edges of the host in our DFT code (2 atoms): 7 s on 16 vCPUs (AMD EPYC).", "HSE06 single point of a reference in our DFT code, 2 runs (2 to 4 atoms): 9 to 17 s each on 8 vCPUs (AMD EPYC).", "r²SCAN+rVV10 single point, with a search for lower states, in our DFT code, 3 runs (54 atoms): 55 to 369 s each on 8 vCPUs (AMD EPYC, Intel Xeon).", "r²SCAN+rVV10 single point of a reference in our DFT code, 2 runs (2 to 4 atoms): 4 to 6 s each on 8 vCPUs (AMD EPYC, Intel Xeon)."]}